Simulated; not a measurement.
{"formula": "CsMnInTe3", "space_group": "C2/c", "property": "magnetic ground state among collinear orders", "method": {"name": "r²SCAN+rVV10", "program": "dft", "known_error": "On insulators without a U in our tests, it told rightly whether a magnet has a net moment or is an antiferromagnet in 124 of 135, missed measured ordered moments by 0.4 μB on average, and gave an order to 9 of 22 that really have none. Its competing phases and elements may have used any of our builds. Put on one zero, their energies agreed within 0.13 meV per atom in nine of ten, but about one magnetic run in fifty ended in another state."}, "notes": ["The moments are spins alone, and a site's is that within a sphere whose radius is about 0.4 of its atom's shortest bond.", "A label such as Mn1 counts that element's sites, in the structure's order.", "The values with spin–orbit coupling rest on a further run, with no atom moved and the spins started along c. All the others leave it out.", "Without a U, the gap in r²SCAN+rVV10 of a compound with moments on an open d shell can be several times too narrow.", "With spin–orbit coupling a gap in r²SCAN+rVV10 is usually too narrow, so it needn't be nearer the real one than the gap without."], "caution": "Some of these results are doubtful; see the notes after them.", "values": {"magnetic_order": "antiferromagnetic", "kind_of_order_is_decided_in_this_method": true, "net_moment_μB_per_formula_unit": 0.0, "site_moments_μB": {"Mn1": [4.32, -4.32], "Mn2": [4.32, -4.32], "Mn3": [4.32, -4.32]}, "with_spin_orbit": {"sizes_of_spin_moments_μB": {"Mn": 4.32}}, "without_it_on_the_same_k_points": {"sizes_of_spin_moments_μB": {"Mn": 4.32}}, "list_of_orders": [{"order": "the ground state's order (spins opposed in all of the Mn1–Mn3 pairs at 4.38 Å and all of the Mn1–Mn1 pairs at 12.24 Å)", "energy_meV_per_magnetic_atom": -65}, {"order": "spins opposed in all of the Mn1–Mn3 pairs at 4.38 Å and none of the Mn1–Mn1 pairs at 12.24 Å", "energy_meV_per_magnetic_atom": -65}, {"order": "spins opposed in all of the Mn1–Mn3 pairs at 4.38 Å and half of the Mn1–Mn1 pairs at 12.24 Å", "energy_meV_per_magnetic_atom": -65}, {"order": "parallel spins", "energy_meV_per_magnetic_atom": 0}]}, "structure": {"cell": {"a": 12.407, "b": 12.407, "c": 24.315, "beta": 97.33}, "sites": [["Cs", "8f", 0.0823, 0.1874, 0.0793], ["Cs", "8f", 0.1678, 0.4374, 0.4209], ["Mn", "4e", 0, 0.0615, 0.25], ["Mn", "4e", 0, 0.5634, 0.25], ["Mn", "8f", 0.249, 0.1876, 0.75], ["In", "8f", 0.0316, 0.1875, 0.8765], ["In", "8f", 0.2182, 0.4375, 0.6229], ["Te", "8f", 0.075, 0.3123, 0.5509], ["Te", "8f", 0.0984, 0.4274, 0.1838], ["Te", "8f", 0.1189, 0.0522, 0.684], ["Te", "8f", 0.1315, 0.1975, 0.3162], ["Te", "8f", 0.1519, 0.323, 0.816], ["Te", "8f", 0.1745, 0.0628, 0.9491]], "relaxed_in": "r²SCAN+rVV10", "starting_structure": "a measured one from the Crystallography Open Database"}, "ground_state": {"method": "r²SCAN+rVV10", "program": "dft", "energy_above_hull_meV_per_atom": 3}, "notes_on_the_results": {"notes": ["By their coarse meshes of k-points, the list's energies can be several meV off.", "Spins are opposed in all of the Mn1–Mn3 pairs at 4.37 Å and in all of the Mn2–Mn3 pairs at 4.37 Å. The spins form alternating (120) layers, 1.4 Å apart.", "This is the lowest state found from 58 collinear starts. The list's distances and energies, per Mn, are from rougher runs with fewer k-points, on the structure relaxed from parallel spins. With the two compared states relaxed and with the full k-points, this state lies 67 meV per Mn below parallel spins. The list leaves out further states, from −50 up.", "The ground state's band edges weren't searched for again with spin–orbit coupling, so its gap with that may be too wide."]}}